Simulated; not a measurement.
{"series": "added F, on bare VN(100)", "what_changes": "the coverage", "about": "These values are gathered from the members' own records, and the series may have further members that aren't given here. A pair of members is compared in the methods that have both. The methods disagree on it if two put it in opposite orders, each by more than any stated margin, and it's otherwise too close to tell if one is within that margin. Signs are counted likewise. A percentage is null where the mean size is within the margin. Agreement between methods doesn't show that they're right.", "quantities": [{"quantity": "the mean energy of 1/2 F₂(g) → F(surface), in eV", "methods_and_checks": ["r²SCAN+rVV10, on the lowest structures that a search on learned potentials and DFT's relaxations found. A mean or a change counts from the starting surface. RPBE and rev-vdW-DF2 are single points on the r²SCAN+rVV10 structures and lattice, and of those only rev-vdW-DF2 has dispersion. The cell keeps the untreated lattice, so a modified layer can be strained. Energies have no zero-point, thermal or spin–orbit terms, and none is a barrier. These values haven't been checked against measurements."], "members": [{"member": "1.5 per nm², or 1/8 for each (1×1) cell of the unreconstructed face", "note": "The added atoms lie on the surface, and break none of its back bonds. Its own record lists a doubt.", "r²SCAN+rVV10": -3.69, "RPBE": -3.2, "rev-vdW-DF2": -3.43}, {"member": "3.0 per nm², or 1/4 for each (1×1) cell of the unreconstructed face", "note": "The added atoms lie on the surface, and break none of its back bonds. Its own record lists a doubt.", "r²SCAN+rVV10": -3.77, "RPBE": -3.15, "rev-vdW-DF2": -3.35}, {"member": "6.0 per nm², or 1/2 for each (1×1) cell of the unreconstructed face", "note": "Back bonds broken in the cell: 4. Added atoms that lie beneath a neighbour: 0. Atoms other than H, N, O, S and halogens that lie over 1.2 Å from the starting places that they best match: 1 V (up to 2.8 Å; 1 lifted by over 1.5 Å, and at most 2.0). Its own record lists a doubt.", "r²SCAN+rVV10": -3.83, "RPBE": -3.29, "rev-vdW-DF2": -3.47}, {"member": "9.0 per nm², or 3/4 for each (1×1) cell of the unreconstructed face", "note": "Back bonds broken in the cell: 5. Added atoms that lie beneath a neighbour: 0. Atoms other than H, N, O, S and halogens that lie over 1.2 Å from the starting places that they best match: 1 V (up to 5.1 Å; 1 lifted by over 1.5 Å, and at most 2.2). New bonds among the surface's own atoms: 1 V–N. Its own record lists a doubt.", "r²SCAN+rVV10": -3.9, "RPBE": -3.29, "rev-vdW-DF2": -3.5}, {"member": "11.9 per nm², or 1 for each (1×1) cell of the unreconstructed face", "note": "Back bonds broken in the cell: 8. Added atoms that lie beneath a neighbour: 0. Atoms other than H, N, O, S and halogens that lie over 1.2 Å from the starting places that they best match: 2 V (up to 5.1 Å; 1 lifted by over 1.5 Å, and at most 2.2). New bonds among the surface's own atoms: 1 V–N. Its own record lists a doubt.", "r²SCAN+rVV10": -3.8, "RPBE": -3.21, "rev-vdW-DF2": -3.43}, {"member": "17.9 per nm², or 3/2 for each (1×1) cell of the unreconstructed face", "note": "Back bonds broken in the cell: 23. Added atoms that lie beneath a neighbour: 7. Atoms other than H, N, O, S and halogens that lie over 1.2 Å from the starting places that they best match: 8 V (up to 6.2 Å; 8 lifted by over 1.5 Å, and at most 5.9). With so many moved, another matching of the atoms could give far fewer broken and new bonds. New bonds among the surface's own atoms: 3 V–N. The added atoms have parted a group of 32 of its own atoms from the rest, so which atom came from where is unsure. Its own record lists a doubt.", "r²SCAN+rVV10": -3.68, "RPBE": -3.28, "rev-vdW-DF2": -3.38}, {"member": "23.9 per nm², or 2 for each (1×1) cell of the unreconstructed face", "note": "Back bonds broken in the cell: 24. Added atoms that lie beneath a neighbour: 8. Atoms other than H, N, O, S and halogens that lie over 1.2 Å from the starting places that they best match: 8 V (up to 6.0 Å; 8 lifted by over 1.5 Å, and at most 5.6). With so many moved, another matching of the atoms could give far fewer broken and new bonds. The added atoms have parted a group of 32 of its own atoms from the rest, so which atom came from where is unsure. Its own record lists a doubt.", "r²SCAN+rVV10": -3.65, "RPBE": -3.22, "rev-vdW-DF2": -3.39}], "agreement": {"margin": 0.03, "all methods": {"on_each_member's_sign": {"agree": 7, "disagree": 0}, "on_each_pair's_order": {"agree": 7, "disagree": 5, "too_close_to_tell": 9}}, "RPBE against r²SCAN+rVV10": {"on_each_member's_sign": {"agree": 7, "disagree": 0}, "on_each_pair's_order": {"agree": 7, "disagree": 4, "too_close_to_tell": 10}, "mean_difference": 0.526, "mean_absolute_difference_as_percent_of_the_mean_size": 14.0, "mean_absolute_difference_in_changes_between_members_as_percent_of_their_mean_size": 96.6}, "rev-vdW-DF2 against r²SCAN+rVV10": {"on_each_member's_sign": {"agree": 7, "disagree": 0}, "on_each_pair's_order": {"agree": 12, "disagree": 2, "too_close_to_tell": 7}, "mean_difference": 0.339, "mean_absolute_difference_as_percent_of_the_mean_size": 9.0, "mean_absolute_difference_in_changes_between_members_as_percent_of_their_mean_size": 71.6}}}, {"quantity": "the change of the work function, in eV", "methods_and_checks": [{"for": ["1.5 per nm², or 1/8 for each (1×1) cell of the unreconstructed face", "3.0 per nm², or 1/4 for each (1×1) cell of the unreconstructed face"], "about": "r²SCAN+rVV10, on the lowest structures that a search on learned potentials and DFT's relaxations found. A mean or a change counts from the starting surface. RPBE and rev-vdW-DF2 are single points on the r²SCAN+rVV10 structures and lattice, and of those only rev-vdW-DF2 has dispersion. The cell keeps the untreated lattice, so a modified layer can be strained. Energies have no zero-point, thermal or spin–orbit terms, and none is a barrier. These values haven't been checked against measurements."}, {"for": ["6.0 per nm², or 1/2 for each (1×1) cell of the unreconstructed face", "9.0 per nm², or 3/4 for each (1×1) cell of the unreconstructed face", "11.9 per nm², or 1 for each (1×1) cell of the unreconstructed face", "17.9 per nm², or 3/2 for each (1×1) cell of the unreconstructed face", "23.9 per nm², or 2 for each (1×1) cell of the unreconstructed face"], "about": "r²SCAN+rVV10, on the lowest structures that a search on learned potentials and DFT's relaxations found. A mean or a change counts from the starting surface. RPBE and rev-vdW-DF2 are single points on the r²SCAN+rVV10 structures and lattice, and of those only rev-vdW-DF2 has dispersion. The cell keeps the untreated lattice, so a modified layer can be strained. Energies have no zero-point, thermal or spin–orbit terms, and none is a barrier. These values haven't been checked against measurements. A rebuilt layer's shift of levels depends on the structure that its search ended in, which all the methods share. In 76 such layers a second search moved it by a mean 22% (0.24 eV) in r²SCAN+rVV10, and by up to 2 eV, with a change of sign. It moved 78 plain overlayers' shifts by a mean 4%, and seven of those by 0.05 to 0.5 eV."}], "members": [{"member": "1.5 per nm², or 1/8 for each (1×1) cell of the unreconstructed face", "note": "Its own record lists a doubt.", "r²SCAN+rVV10": 0.92, "RPBE": 0.81, "rev-vdW-DF2": 0.75}, {"member": "3.0 per nm², or 1/4 for each (1×1) cell of the unreconstructed face", "note": "Its own record lists a doubt.", "r²SCAN+rVV10": 1.72, "RPBE": 1.5, "rev-vdW-DF2": 1.38}, {"member": "6.0 per nm², or 1/2 for each (1×1) cell of the unreconstructed face", "note": "Its own record lists a doubt.", "r²SCAN+rVV10": 1.76, "RPBE": 1.5, "rev-vdW-DF2": 1.36}, {"member": "9.0 per nm², or 3/4 for each (1×1) cell of the unreconstructed face", "note": "Its own record lists a doubt.", "r²SCAN+rVV10": 2.95, "RPBE": 2.6, "rev-vdW-DF2": 2.41}, {"member": "11.9 per nm², or 1 for each (1×1) cell of the unreconstructed face", "note": "Its own record lists a doubt.", "r²SCAN+rVV10": 3.13, "RPBE": 2.83, "rev-vdW-DF2": 2.64}, {"member": "17.9 per nm², or 3/2 for each (1×1) cell of the unreconstructed face", "note": "Its own record lists a doubt.", "r²SCAN+rVV10": 2.55, "RPBE": 2.22, "rev-vdW-DF2": 2.05}, {"member": "23.9 per nm², or 2 for each (1×1) cell of the unreconstructed face", "note": "Its own record lists a doubt.", "r²SCAN+rVV10": 2.49, "RPBE": 2.16, "rev-vdW-DF2": 1.96}], "agreement": {"margin": 0.03, "all methods": {"on_each_member's_sign": {"agree": 7, "disagree": 0}, "on_each_pair's_order": {"agree": 20, "disagree": 0, "too_close_to_tell": 1}}, "RPBE against r²SCAN+rVV10": {"on_each_member's_sign": {"agree": 7, "disagree": 0}, "on_each_pair's_order": {"agree": 20, "disagree": 0, "too_close_to_tell": 1}, "mean_difference": -0.271, "mean_absolute_difference_as_percent_of_the_mean_size": 12.2, "mean_absolute_difference_in_changes_between_members_as_percent_of_their_mean_size": 10.2}, "rev-vdW-DF2 against r²SCAN+rVV10": {"on_each_member's_sign": {"agree": 7, "disagree": 0}, "on_each_pair's_order": {"agree": 20, "disagree": 0, "too_close_to_tell": 1}, "mean_difference": -0.424, "mean_absolute_difference_as_percent_of_the_mean_size": 19.1, "mean_absolute_difference_in_changes_between_members_as_percent_of_their_mean_size": 16.1}}}, {"quantity": "the energy to take off VF(g), in eV", "methods_and_checks": ["r²SCAN+rVV10. Each value is one local removal from the lowest structure that a search found, with ligands from within 5 Å. What stays behind was only relaxed, so a value is an upper bound, and can jump by several eV between members with the atom that was within reach and how well its hole heals. All the methods share those structures, so their agreement doesn't make such a jump a trend in etching. None has been checked against a measurement. RPBE and rev-vdW-DF2 are single points on the r²SCAN+rVV10 structures and lattice, and of those only rev-vdW-DF2 has dispersion. The cell keeps the untreated lattice, so a modified layer can be strained. Energies have no zero-point, thermal or spin–orbit terms, and none is a barrier."], "members": [{"member": "1.5 per nm², or 1/8 for each (1×1) cell of the unreconstructed face", "note": "Bonds cut: 5 V–N. It had 1 of its 1 ligand already. Its own record lists a doubt.", "r²SCAN+rVV10": 6.21, "RPBE": 5.28, "rev-vdW-DF2": 6.58}, {"member": "3.0 per nm², or 1/4 for each (1×1) cell of the unreconstructed face", "note": "Bonds cut: 5 V–N. It had 1 of its 1 ligand already. With the rest in its lowest known form it would be 6.14 eV in r²SCAN+rVV10, by a run with a doubt. Its own record lists a doubt.", "r²SCAN+rVV10": 6.3, "RPBE": 5.02, "rev-vdW-DF2": 6.34}, {"member": "6.0 per nm², or 1/2 for each (1×1) cell of the unreconstructed face", "note": "Bonds cut: 1 V–N and 3 V–F. It had 1 of its 1 ligand already. Its own record lists a doubt.", "r²SCAN+rVV10": 6.51, "RPBE": 5.5, "rev-vdW-DF2": 6.68}, {"member": "9.0 per nm², or 3/4 for each (1×1) cell of the unreconstructed face", "note": "Bonds cut: 5 V–N. It had 1 of its 1 ligand already. Its own record lists a doubt.", "r²SCAN+rVV10": 6.69, "RPBE": 5.5, "rev-vdW-DF2": 6.77}, {"member": "17.9 per nm², or 3/2 for each (1×1) cell of the unreconstructed face", "note": "Bonds cut: 5 V–N and 2 V–F. It had 1 of its 1 ligand, but by the net change it left 1 of those behind, and took 1 from other atoms. With the rest in its lowest known form it would be 6.49 eV in r²SCAN+rVV10, by a run with a doubt. Its own record lists a doubt.", "r²SCAN+rVV10": 6.91, "RPBE": 5.55, "rev-vdW-DF2": 6.95}, {"member": "23.9 per nm², or 2 for each (1×1) cell of the unreconstructed face", "note": "Bonds cut: 1 V–N and 3 V–F. It had 1 of its 1 ligand already. Its own record lists a doubt.", "r²SCAN+rVV10": 6.82, "RPBE": 6.09, "rev-vdW-DF2": 7.25}], "agreement": {"margin": 0.03, "all methods": {"on_each_member's_sign": {"agree": 6, "disagree": 0}, "on_each_pair's_order": {"agree": 12, "disagree": 2, "too_close_to_tell": 1}}, "RPBE against r²SCAN+rVV10": {"on_each_member's_sign": {"agree": 6, "disagree": 0}, "on_each_pair's_order": {"agree": 12, "disagree": 2, "too_close_to_tell": 1}, "mean_difference": -1.08, "mean_absolute_difference_as_percent_of_the_mean_size": 16.5, "mean_absolute_difference_in_changes_between_members_as_percent_of_their_mean_size": 83.6}, "rev-vdW-DF2 against r²SCAN+rVV10": {"on_each_member's_sign": {"agree": 6, "disagree": 0}, "on_each_pair's_order": {"agree": 13, "disagree": 2}, "mean_difference": 0.188, "mean_absolute_difference_as_percent_of_the_mean_size": 2.9, "mean_absolute_difference_in_changes_between_members_as_percent_of_their_mean_size": 57.8}}}, {"quantity": "the energy to take off NF₃(g), in eV", "methods_and_checks": ["r²SCAN+rVV10. Each value is one local removal from the lowest structure that a search found, with ligands from within 5 Å. What stays behind was only relaxed, so a value is an upper bound, and can jump by several eV between members with the atom that was within reach and how well its hole heals. All the methods share those structures, so their agreement doesn't make such a jump a trend in etching. None has been checked against a measurement. RPBE and rev-vdW-DF2 are single points on the r²SCAN+rVV10 structures and lattice, and of those only rev-vdW-DF2 has dispersion. The cell keeps the untreated lattice, so a modified layer can be strained. Energies have no zero-point, thermal or spin–orbit terms, and none is a barrier."], "members": [{"member": "6.0 per nm², or 1/2 for each (1×1) cell of the unreconstructed face", "note": "Bonds cut: 5 V–N and 5 V–F. It had none of its 3 ligands, and took 3 from other atoms. Its own record lists a doubt.", "r²SCAN+rVV10": 11.2, "RPBE": 9.32, "rev-vdW-DF2": 9.83}, {"member": "9.0 per nm², or 3/4 for each (1×1) cell of the unreconstructed face", "note": "Bonds cut: 4 V–N and 5 V–F. It had none of its 3 ligands, and took 3 from other atoms. With the rest in its lowest known form it would be 11.10 eV in r²SCAN+rVV10, by a run with a doubt. Its own record lists a doubt.", "r²SCAN+rVV10": 12.75, "RPBE": 10.15, "rev-vdW-DF2": 11.54}, {"member": "11.9 per nm², or 1 for each (1×1) cell of the unreconstructed face", "note": "Bonds cut: 4 V–N and 3 V–F. It had none of its 3 ligands, and took 3 from other atoms. Its own record lists a doubt.", "r²SCAN+rVV10": 10.78, "RPBE": 8.68, "rev-vdW-DF2": 9.74}, {"member": "17.9 per nm², or 3/2 for each (1×1) cell of the unreconstructed face", "note": "Bonds cut: 6 V–N and 5 V–F. It had none of its 3 ligands, and took 3 from other atoms. With the rest in its lowest known form it would be 12.36 eV in r²SCAN+rVV10, by a run with a doubt. Its own record lists a doubt.", "r²SCAN+rVV10": 13.82, "RPBE": 11.47, "rev-vdW-DF2": 12.96}, {"member": "23.9 per nm², or 2 for each (1×1) cell of the unreconstructed face", "note": "Bonds cut: 5 V–N and 5 V–F. It had none of its 3 ligands, and took 3 from other atoms. Its own record lists a doubt.", "r²SCAN+rVV10": 10.43, "RPBE": 8.77, "rev-vdW-DF2": 9.91}], "agreement": {"margin": 0.03, "all methods": {"on_each_member's_sign": {"agree": 5, "disagree": 0}, "on_each_pair's_order": {"agree": 8, "disagree": 2}}, "RPBE against r²SCAN+rVV10": {"on_each_member's_sign": {"agree": 5, "disagree": 0}, "on_each_pair's_order": {"agree": 9, "disagree": 1}, "mean_difference": -2.12, "mean_absolute_difference_as_percent_of_the_mean_size": 18.0, "mean_absolute_difference_in_changes_between_members_as_percent_of_their_mean_size": 26.9}, "rev-vdW-DF2 against r²SCAN+rVV10": {"on_each_member's_sign": {"agree": 5, "disagree": 0}, "on_each_pair's_order": {"agree": 8, "disagree": 2}, "mean_difference": -1.0, "mean_absolute_difference_as_percent_of_the_mean_size": 8.5, "mean_absolute_difference_in_changes_between_members_as_percent_of_their_mean_size": 23.4}}}, {"quantity": "the energy to take off VF₅(g), in eV", "methods_and_checks": ["r²SCAN+rVV10. Each value is one local removal from the lowest structure that a search found, with ligands from within 5 Å. What stays behind was only relaxed, so a value is an upper bound, and can jump by several eV between members with the atom that was within reach and how well its hole heals. All the methods share those structures, so their agreement doesn't make such a jump a trend in etching. None has been checked against a measurement. RPBE and rev-vdW-DF2 are single points on the r²SCAN+rVV10 structures and lattice, and of those only rev-vdW-DF2 has dispersion. The cell keeps the untreated lattice, so a modified layer can be strained. Energies have no zero-point, thermal or spin–orbit terms, and none is a barrier."], "members": [{"member": "9.0 per nm², or 3/4 for each (1×1) cell of the unreconstructed face", "note": "Bonds cut: 5 V–F and 1 V–N. It had 5 of its 5 ligands, but by the net change it left 1 of those behind, and took 1 from other atoms. Its own record lists a doubt.", "r²SCAN+rVV10": 4.99, "RPBE": 2.28, "rev-vdW-DF2": 3.62}, {"member": "11.9 per nm², or 1 for each (1×1) cell of the unreconstructed face", "note": "Bonds cut: 5 V–F and 1 V–N. It had 5 of its 5 ligands, but by the net change it left 1 of those behind, and took 1 from other atoms. Its own record lists a doubt.", "r²SCAN+rVV10": 4.52, "RPBE": 1.71, "rev-vdW-DF2": 3.15}, {"member": "17.9 per nm², or 3/2 for each (1×1) cell of the unreconstructed face", "note": "Bonds cut: 1 V–N and 4 V–F. It had 5 of its 5 ligands already. Its own record lists a doubt.", "r²SCAN+rVV10": 5.13, "RPBE": 2.66, "rev-vdW-DF2": 4.06}, {"member": "23.9 per nm², or 2 for each (1×1) cell of the unreconstructed face", "note": "Bonds cut: 4 V–F and 1 V–N. It had 4 of its 5 ligands, and took 1 from other atoms. With the rest in its lowest known form it would be 3.69 eV in r²SCAN+rVV10, by a run with a doubt. Its own record lists a doubt.", "r²SCAN+rVV10": 3.99, "RPBE": 2.05, "rev-vdW-DF2": 3.57}], "agreement": {"margin": 0.03, "all methods": {"on_each_member's_sign": {"agree": 4, "disagree": 0}, "on_each_pair's_order": {"agree": 5, "disagree": 1}}, "RPBE against r²SCAN+rVV10": {"on_each_member's_sign": {"agree": 4, "disagree": 0}, "on_each_pair's_order": {"agree": 5, "disagree": 1}, "mean_difference": -2.48, "mean_absolute_difference_as_percent_of_the_mean_size": 53.3, "mean_absolute_difference_in_changes_between_members_as_percent_of_their_mean_size": 73.3}, "rev-vdW-DF2 against r²SCAN+rVV10": {"on_each_member's_sign": {"agree": 4, "disagree": 0}, "on_each_pair's_order": {"agree": 5, "disagree": 1}, "mean_difference": -1.06, "mean_absolute_difference_as_percent_of_the_mean_size": 22.7, "mean_absolute_difference_in_changes_between_members_as_percent_of_their_mean_size": 81.0}}}]}